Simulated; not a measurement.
{"material": "4 layers of BN, stacked as Ab Bc Cb Bc", "series": ["4 layers of BN: the stacking changes"], "method": "Plane-wave PAW DFT in VASP, with static nuclei and a dipole correction, for a free-standing stack. It's relaxed in r²SCAN+rVV10 at 550 eV and 15×15 k-points, and again in each of rev-vdW-DF2, optB86b-vdW and LDA, on that method's own lattice. The lattice is the lone layer's. HSE06-D3(BJ) gives single points on the r²SCAN+rVV10 structures, at 450 eV and 12×12 k-points. Levels are generalised Kohn–Sham ones, on the mesh and the lines of symmetry, or for HSE06 on its mesh and at the main method's edges and valleys. Spin–orbit coupling is left out unless it's named, and starts with spin were tried in r²SCAN+rVV10. Each layer's type of structure is assumed, and it may never have been made in that form. The stacking is chosen, and keeps its threefold symmetry. It needn't be the lowest. The FFT grids are set by hand, so that compared runs share them, and VASP warns wherever one is under its accurate size.", "definitions": "A stacking's letters are its planes' sites from the bottom, with capitals for the anions and a space between layers. Two layers are parallel if the sites run the same way from the first plane of each to its second. The binding energy is against the layers alone on the same lattice, per area of one interface, and a spacing is between the facing planes of atoms. The potential's step is the electrostatic potential in the vacuum above less that below, and so is positive where the dipole points up. An electron's vacuum level is that much higher below than above. The polarisation is the dipole per area, which is ε₀ times the step. The moved electrons are those that cross the middle of a gap as the layers are put together.", "known_errors": ["Against measurements, r²SCAN+rVV10's mean absolute error, as a share of their mean, is 16% for the steps of BN's and four dichalcogenides' parallel stacks of 2 to 6 layers (chiefly Wang et al., arXiv:2108.07659, and Cao et al., arXiv:2407.20303; 14 values, mostly too low; 18% in changes between like cases, with 13 of 16 the right way; mark met); 0.3% for hexagonal layers' lattice constants, against their bulk crystals' (11 values, mostly too high; 2.2% in changes between like cases, with 53 of 53 the right way; mark met); 1.6% for the distances between layers' middles, against their bulk crystals' (13 values, mostly too high; 3.4% in changes between like cases, with 67 of 67 the right way; mark met). The marks are our own, and were set beforehand.", "r²SCAN+rVV10's steps are 10% off measured ones in bilayers and 20% in thicker stacks, for BN and dichalcogenides. It puts MoS₂'s above those of WS₂, MoSe₂ and WSe₂, where the one study of all four puts it lowest.", "The LDA has no long-range dispersion. Its binding energies in an early sample of bilayers differ from r²SCAN+rVV10's by 34% (144 cases, mostly below, and 50% at worst).", "Band edges and gaps weren't checked against measurements. These methods' gaps, HSE06's included, are usually under a free layer's quasiparticle gap."], "layers": [{"layer": "BN", "structure": "a flat honeycomb", "r²SCAN+rVV10": {"own_lattice_constant_A": 2.498, "strain_percent": 0.0, "size_of_its_own_step_V": 0.0}}], "each_layer_against_the_one_below": ["parallel", "antiparallel", "antiparallel"], "lattice_constant_A": {"r²SCAN+rVV10": 2.498, "rev-vdW-DF2": 2.509, "optB86b-vdW": 2.51, "LDA": 2.489}, "binding_energy_meV_per_A2": {"r²SCAN+rVV10": 21.12, "LDA": 10.11}, "spacings_from_the_bottom_A": {"r²SCAN+rVV10": [3.278, 3.276, 3.286], "rev-vdW-DF2": [3.273, 3.276, 3.284], "optB86b-vdW": [3.259, 3.264, 3.271], "LDA": [3.228, 3.253, 3.247]}, "potential's_step_mV": {"r²SCAN+rVV10": 120.1, "rev-vdW-DF2": 138.4, "optB86b-vdW": 143.8, "LDA": 150.4, "HSE06-D3(BJ)": 113.6}, "methods_agree_on_its_sign": "yes", "polarisation_pC_per_m": {"r²SCAN+rVV10": 1.063, "rev-vdW-DF2": 1.225, "optB86b-vdW": 1.273, "LDA": 1.332, "HSE06-D3(BJ)": 1.006}, "rise_of_the_mean_potential_at_the_atoms_from_each_layer_to_the_next_mV": {"r²SCAN+rVV10": [142.1, 3.5, -25.8], "rev-vdW-DF2": [160.8, 4.5, -28.2], "rev-vdW-DF2 with spin–orbit coupling": [160.8, 4.5, -28.2], "optB86b-vdW": [161.4, 4.8, -23.6], "LDA": [161.5, 4.2, -16.8], "HSE06": [133.0, 3.1, -22.5]}, "electrons_moved_up_across_each_gap_1e12_per_cm2": {"r²SCAN+rVV10": [-3.29, 0.0, 0.17]}, "gap_eV": {"r²SCAN+rVV10": 4.76, "rev-vdW-DF2": 4.113, "rev-vdW-DF2 with spin–orbit coupling": 4.113, "optB86b-vdW": 4.124, "LDA": 3.973, "HSE06": 5.493}, "valence_and_conduction_edges_against_the_vacuum_above_eV": {"r²SCAN+rVV10": [-5.973, -1.213], "rev-vdW-DF2": [-5.9, -1.786], "rev-vdW-DF2 with spin–orbit coupling": [-5.9, -1.786], "optB86b-vdW": [-5.864, -1.74], "LDA": [-5.986, -2.013], "HSE06": [-6.51, -1.017]}, "their_places": {"r²SCAN+rVV10": ["K, with 100%, 0%, 0% and 0% on the layers from the bottom", "M, with 9%, 34%, 44% and 13% on the layers from the bottom"], "rev-vdW-DF2 with spin–orbit coupling": ["K, with 100%, 0%, 0% and 0% on the layers from the bottom", "M, with 8%, 33%, 45% and 14% on the layers from the bottom"], "HSE06": ["K, with 100%, 0%, 0% and 0% on the layers from the bottom", "M, with 10%, 33%, 43% and 14% on the layers from the bottom"]}, "r²SCAN+rVV10_structure": {"cell_A": [[2.1632, -1.2489, 0.0], [2.1632, 1.2489, 0.0], [0.0, 0.0, 24.0]], "fractional_positions": {"N": "0.0000 0.0000 0.2950; 0.3333 0.3333 0.4317; 0.6667 0.6667 0.5682; 0.3333 0.3333 0.7051", "B": "0.3333 0.3333 0.2951; 0.6667 0.6667 0.4317; 0.3333 0.3333 0.5682; 0.6667 0.6667 0.7050"}}, "run_times": ["r²SCAN+rVV10 relaxation in VASP, 3 runs (2 atoms): 38 to 69 s each on 8 vCPUs (AMD EPYC).", "r²SCAN+rVV10 relaxation in VASP (8 atoms): 382 s on 16 vCPUs (AMD EPYC).", "r²SCAN+rVV10 single point and bands in VASP (8 atoms): 102 s on 32 vCPUs (AMD EPYC).", "rev-vdW-DF2 relaxation in VASP, 3 runs (2 to 8 atoms): 31 to 813 s each on 8 vCPUs (AMD EPYC).", "rev-vdW-DF2 single point and bands in VASP (8 atoms): 126 s on 16 vCPUs (AMD EPYC).", "rev-vdW-DF2 single point and bands with spin–orbit coupling in VASP (8 atoms): 221 s on 32 vCPUs (AMD EPYC).", "optB86b-vdW relaxation in VASP, 3 runs (2 to 8 atoms): 43 to 390 s each on 8 vCPUs (AMD EPYC, Intel Xeon).", "optB86b-vdW single point and bands in VASP (8 atoms): 310 s on 16 vCPUs (AMD EPYC).", "LDA relaxation in VASP, 3 runs (2 to 8 atoms): 16 to 274 s each on 8 vCPUs (AMD EPYC).", "LDA single point and bands in VASP (8 atoms): 49 s on 16 vCPUs (AMD EPYC).", "r²SCAN+rVV10 single points with spin in VASP (8 atoms): 714 s on 16 vCPUs (AMD EPYC).", "r²SCAN+rVV10 single points of the layers, together and alone, in VASP (8 atoms): 332 s on 16 vCPUs (AMD EPYC).", "HSE06-D3(BJ) single point in VASP (8 atoms): 246 s on 32 vCPUs (AMD EPYC)."]}